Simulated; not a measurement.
{"formula": "Mg2NiP", "space_group": "Amm2", "property": "Bader charges", "method": {"name": "r²SCAN, with Bader's analysis of the density", "program": "our DFT code", "known_error": "In our tests on over 100 crystals, our DFT code's and VASP's mean charges of an element differed by 0.01 e in the median, and by about 0.3 e at most, in perchlorates, where our DFT code's match a calculation with all the electrons."}, "notes": ["A Bader charge is not an oxidation state: in a salt it's usually smaller, and in an alloy it also counts how the atoms share the space.", "Our own script averages the atoms' charges, and gives any maximum of the density on a bond between two like atoms of a non-metal or metalloid to those atoms.", "Electrons between the atoms, as in an electride, count as an atom's unless the density has a maximum there."], "structure": {"cell": {"a": 3.543, "b": 3.85, "c": 9.463}, "sites": [["Mg", "2a", 0, 0, 0], ["Mg", "2b", 0.5, 0, 0.2947], ["Ni", "2a", 0, 0, 0.7106], ["P", "2b", 0.5, 0, 0.5798]], "relaxed_in": "r²SCAN", "starting_structure": "a calculated one from the Alexandria database"}, "values": {"mean_charges_e": {"Mg": 1.58, "Ni": -1.44, "P": -1.72}, "mean_basin_volumes_Å3": {"Mg": 6.3, "Ni": 24.8, "P": 27.0}}, "ground_state": {"method": "r²SCAN", "program": "our DFT code", "energy_above_hull_meV_per_atom": 125, "magnetic_order": "none"}, "run_times": {"this_property": ["Our DFT code, r²SCAN single point with Bader charges (4 atoms, 3,234 k-points): 30 s on 4 vCPUs (AMD EPYC)."]}}